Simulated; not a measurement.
{"formula": "SiO2", "space_group": "C222_1", "property": "Bader charges", "method": {"name": "r²SCAN, with Bader's analysis of the density", "program": "our DFT code", "known_error": "In our tests on over 100 crystals, our DFT code's and VASP's mean charges of an element differed by 0.01 e in the median, and by about 0.3 e at most, in perchlorates, where our DFT code's match a calculation with all the electrons."}, "notes": ["A Bader charge is not an oxidation state: in a salt it's usually smaller, and in an alloy it also counts how the atoms share the space.", "Our own script averages the atoms' charges, and gives any maximum of the density on a bond between two like atoms of a non-metal or metalloid to those atoms.", "The remaining notes are on the crystal's structure and ground state.", "A crystal with this formula and space group has been made, but this one began from another, predicted structure, and needn't have the same arrangement of atoms.", "The gap in r²SCAN is typically 20 to 30% too narrow, by our tests."], "caution": "The crystal's structure or ground state is in some doubt; see the notes after the results.", "values": {"mean_charges_e": {"Si": 3.37, "O": -1.69}, "mean_basin_volumes_Å3": {"Si": 2.7, "O": 19.0}}, "structure": {"cell": {"a": 4.934, "b": 8.811, "c": 8.219}, "sites": [["Si", "8c", 0.0892, 0.1639, 0.0629], ["O", "4a", 0.1905, 0, 0], ["O", "4b", 0, 0.1541, 0.25], ["O", "8c", 0.1635, 0.2174, 0.5478]], "relaxed_in": "r²SCAN", "starting_structure": "a calculated one from the Alexandria database"}, "ground_state": {"method": "r²SCAN", "program": "our DFT code", "energy_above_hull_meV_per_atom": 9, "magnetic_order": "none"}, "notes_on_the_results": {"notes": ["The basins leave out 9% of the cell, where the density is under 0.001 electrons per bohr³.", "The remaining notes are on the crystal's structure and ground state.", "The crystal lies 9 meV per atom above another structure of this formula, a measured one (COD 9005017) in space group P3_221."]}, "run_times": {"this_property": ["Our DFT code, r²SCAN single point with Bader charges (12 atoms, 240 k-points): 32 s on 4 vCPUs (Intel Xeon)."]}}